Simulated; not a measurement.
{"formula": "KLi2AsBr6", "space_group": "R-3", "property": "effective masses", "method": {"name": "r²SCAN+rVV10 without spin–orbit coupling or phonons, as the bare bands' conductivity masses, averaged over each edge's carriers at 300 K", "program": "The DFT code and BoltzTraP2 26.3.1"}, "notes": ["A carrier's mass is the harmonic mean over directions.", "The distance to the next band is the least at one k-point, among the states within 0.1 eV of the edge.", "Values are capped at 50 mₑ. A heavier mass is only rough, and the interpolation's noise can make it far too light.", "Coordinates of k are in the reciprocal axes of the conventional cell.", "The remaining notes are on the crystal's structure and ground state.", "The gap of a halide in r²SCAN+rVV10 is typically 25 to 35% too narrow, by our tests."], "caution": "Some of these results are doubtful; see the notes after them.", "values": {"electron_mass_mₑ": 3.7, "electron_masses_by_direction_mₑ": {"in the ab plane": 3.1, "along c": 5.8}, "electron_density_of_states_mass_mₑ": 5.3, "effective_density_of_conduction_states_at_300_K_per_cm3": 3e+20, "conduction_bottom_at": "zone-boundary point k = (0, 0, 1.5)", "distance_to_the_next_conduction_band_eV": 0.04, "hole_mass_mₑ": 3.4, "hole_masses_by_direction_mₑ": {"in the ab plane": 2.3, "along c": "over 50"}, "hole_density_of_states_mass_mₑ": 13, "effective_density_of_valence_states_at_300_K_per_cm3": 1.2e+21, "valence_top_at": "near k = (0.22, 0.06, 0.57)", "distance_to_the_next_valence_band_eV": 0.4}, "structure": {"cell": {"a": 6.704, "c": 22.971}, "sites": [["K", "3a", 0, 0, 0], ["Li", "6c", 0, 0, 0.1691], ["As", "3b", 0, 0, 0.5], ["Br", "18f", 0.0052, 0.3278, 0.4341]], "relaxed_in": "r²SCAN+rVV10", "starting_structure": "a calculated one from the Alexandria database"}, "ground_state": {"method": "r²SCAN+rVV10", "program": "dft", "energy_above_hull_meV_per_atom": 33, "magnetic_order": "none"}, "notes_on_the_results": {"notes": ["Holes, whose edge lies at a point near k = (0.22, 0.06, 0.57): 2.33 mₑ in the ab plane and 58 along c, with a harmonic mean of 3.42. Their density-of-states mass, with all bands and valleys, is 13.2 mₑ. At the edge's own wavevector, the next band lies 0.55 eV lower. Among the states within 0.1 eV of the edge, that vertical distance falls to about 0.40 eV."], "on_the_method": {"known_error": "We have no test on bands as narrow as its electrons' and holes', whose masses depend strongly on the functional, and whose real carriers often hop as small polarons."}}, "run_times": {"this_property": ["r²SCAN+rVV10 single point with band energies, 2 runs (10 atoms, 36 k-points): 9 s (bands at 1 k-point) and 11 s (bands at 35 k-points) on 4 vCPUs (Intel Xeon).", "r²SCAN+rVV10 single point with band energies, 4 runs (10 atoms, 36 k-points): from 7 s to 20 s (both of those: bands at 320 k-points) on 16 vCPUs, summing to 52 s.", "BoltzTraP2, band interpolation and Boltzmann transport (10 atoms, 5 bands, 536 irreducible k-points): 4 s on 4 vCPUs (AMD EPYC).", "Together these used 15 vCPU-minutes."]}}